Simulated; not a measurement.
{"formula": "La4AgZn", "space_group": "P4/mmm", "property": "optical response and colour of a metal", "method": {"name": "r²SCAN", "program": "dft", "known_error": "In our tests on 21 metals, its reflectance near 633 nm missed the measured one by 4 percentage points in the median, but by 19 to 28 in copper, TiN and AuAl₂, and in an earlier test by 38 in VN."}, "notes": ["The spectrum is that of independent particles, without local fields or spin–orbit coupling. The free electrons' damping isn't calculated, but taken as 0.1 eV. The transitions between bands are smeared by 0.1 eV, and their lifetimes, which would smooth peaks and dips, are left out.", "A reflectance is a flat surface's at normal incidence, and the colour is that of its mirror reflection in daylight. They and ε are means over polarisations. The film is free-standing and has that mean ε, and the sunlight is AM1.5G. The sphere is far smaller than the wavelength, and a value for a range is a mean over photon energy.", "These are the figures of the magnetic order that is given, and can change much with that order. The plasma energy and colour can be far off if the moments are false. r²SCAN misplaces the f levels of La, so the transitions from or to them are unreliable.", "The lowest plasmon is taken as the first energy at which ε₁ rises through zero with an ε₂ under 2, or under 5 if that zero is sharp. The strongest peak of energy loss can lie far higher. Over 8 eV ε₁ often grazes zero, so the plasmon can be many eV wide, and another zero could have counted. Its energy hasn't been tested against measurement.", "The remaining notes are on the crystal's structure and ground state.", "r²SCAN can give a metal moments that are too large, or that the real one lacks, and can choose the wrong order."], "values": {"unscreened_plasma_energy_of_free_electrons_eV": 3.66, "least_unscreened_plasma_energy_over_polarisations_eV": 2.84, "polarisation_of_plasmon_and_onset": "across c", "lowest_plasmon_eV": 11.0, "interband_onset_eV": null, "reflectance_percent": {"450 nm": 59, "550 nm": 64, "633 nm": 62, "650 nm": 62}, "permittivity_at_633_nm": {"ε1": -7.0, "ε2": 23}, "interband_ε2": {"0.5 eV": 52, "0.75 eV": 43, "1 eV": 35, "1.25 eV": 31, "1.5 eV": 27, "2 eV": 22, "3 eV": 8.7, "5 eV": 4.2}, "plasmonic_quality_−ε1/ε2_at_633_nm": 0.31, "colour_CIELAB": {"L*": 84, "a*": -2, "b*": 4, "C*": 4}, "sunlight_absorbed_by_an_opaque_piece_percent": 37, "daylight_through_a_10_nm_film_percent": 24, "width_of_hyperbolic_range_eV": 0.0, "absorption_of_a_small_sphere_in_water_um2_per_um3": {"400 to 700 nm": 19, "700 to 1350 nm": 4.9}, "mean_interband_ε2_from_800_to_2500_nm": 37}, "structure": {"cell": {"a": 3.831, "c": 12.644}, "sites": [["La", "2g", 0, 0, 0.3614], ["La", "2h", 0.5, 0.5, 0.148], ["Ag", "1a", 0, 0, 0], ["Zn", "1d", 0.5, 0.5, 0.5]], "relaxed_in": "r²SCAN", "starting_structure": "a calculated one from the Alexandria database"}, "ground_state": {"method": "r²SCAN", "program": "dft", "energy_above_hull_meV_per_atom": 2, "magnetic_order": "ferromagnetic", "kind_of_order_is_decided_in_this_method": false}, "notes_on_the_results": {"notes": ["The free electrons' plasma energy is 3.66 eV (4.0 across c and 2.8 along c). The plasmon is given for light polarised across c, where the crystal conducts best. With the transitions between bands, the lowest plasmon lies at 11.00 eV, where that polarisation's ε₁ rises through zero and ε₂, with the free electrons' part, is 0.56.", "For light polarised across c, the ε₂ of the transitions between bands is already over 1 at 0.3 eV, the lowest energy that is looked at, so no onset is given. A clear window, in which it stays under 1 just above the plasmon, is looked for only where the plasmon lies under 5 eV.", "At 633 nm, depending on the polarisation, it reflects 61% across c and 64% along c, a contrast of 3 points.", "The absorption of a small sphere of it in water has no strong, clear peak between 0.5 and 5 eV, but rises to 107 μm² per μm³ by 5 eV. The sphere's plasmon needs ε₁ near −3.5 and a small ε₂.", "From 0.43 eV to 1.26 eV, ε₁ is negative for one polarisation and positive for another. But to count as hyperbolic it has to be larger in size than ε₂ in both, and no such range is 0.05 eV wide. Within that stretch it comes nearest at 0.89 eV, where ε is −15 + 38i across c and 13 + 42i along c."]}, "run_times": {"this_property": ["r²SCAN single point with independent-particle optics (6 atoms, 484 k-points, 242-point k-mesh for the optics, 139 bands, k·p interpolation between the k-points, spin-polarised): 3.2 min on 4 vCPUs (AMD EPYC)."]}}